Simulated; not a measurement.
{"series": "Core levels after adsorption of SiH3(NMe2) on hydroxylated amorphous oxides", "what_changes": "the oxide", "about": "These values are gathered from the members' own records, and the series may have further members that aren't given here. A pair of members is compared in the methods that have both. The methods disagree on it if two put it in opposite orders, each by more than any stated margin, and it's otherwise too close to tell if one is within that margin. Signs are counted likewise. A percentage is null where the mean size is within the margin. Agreement between methods doesn't show that they're right.", "quantities": [{"quantity": "Si 2p3/2 binding energy from the clean face's vacuum level, in eV", "methods_and_checks": ["Plane-wave PAW DFT in VASP 6.6.1, as the difference of total energies with and without a core hole, corrected on a surface for the hole's periodic images. Each functional takes the same structure, which r²SCAN+rVV10 in our DFT code relaxed, mostly from a learned potential's proposal. Each element's binding energies are tied to one measured line, so the functionals' agreement on their size shows little, and it's their changes between members that test them. The runs have a frozen core, and on our test molecules r²SCAN's 2p shifts of Al, Si, P and S were on average 6 to 7% larger than all-electron PySCF's, by up to 0.6 eV, and some metals' were off by as large a share or more. A small shift whose initial- and final-state parts nearly cancel can be off by a larger one. A member with unlike atoms of an element gives the sort that its note names. Unless the quantity names an element, that atom can be of another element from one member to the next, as the one that binds comes first. Outside metals each face has its own zero, its vacuum level, so a change of binding energy between faces includes that of their potentials, and spectra wouldn't show it as it stands. Members can differ in their site and coverage, and their own records have the known errors."], "members": [{"member": "amorphous InGaZnO₄ with 6.9 OH per nm²", "note": "2p3/2 of Si in SiH3(NMe2), bonded to 3 H and N, and to O of the surface; its own record has a doubt; its sort is unchecked against measurements", "r²SCAN": 105.82, "HSE06": 105.9, "PBEsol": 105.66}, {"member": "amorphous HfO₂ with 6.7 OH per nm²", "note": "2p3/2 of Si in SiH3(NMe2), bonded to 3 H and N; its sort is unchecked against measurements", "r²SCAN": 105.93, "HSE06": 105.98, "PBEsol": 105.82}], "agreement": {"margin": 0.1, "all methods": {"on_each_member's_sign": {"agree": 2, "disagree": 0}, "on_each_pair's_order": {"agree": 0, "disagree": 0, "too_close_to_tell": 1}}, "HSE06 against r²SCAN": {"on_each_member's_sign": {"agree": 2, "disagree": 0}, "on_each_pair's_order": {"agree": 0, "disagree": 0, "too_close_to_tell": 1}, "mean_difference": 0.065, "mean_absolute_difference_as_percent_of_the_mean_size": 0.1, "mean_absolute_difference_in_changes_between_members_as_percent_of_their_mean_size": 27.3}, "PBEsol against r²SCAN": {"on_each_member's_sign": {"agree": 2, "disagree": 0}, "on_each_pair's_order": {"agree": 1, "disagree": 0}, "mean_difference": -0.135, "mean_absolute_difference_as_percent_of_the_mean_size": 0.1, "mean_absolute_difference_in_changes_between_members_as_percent_of_their_mean_size": 45.5}}}, {"quantity": "shift from free SiH3(NMe2)'s Si bonded to 3 H and N, in eV", "methods_and_checks": ["Plane-wave PAW DFT in VASP 6.6.1, as the difference of total energies with and without a core hole, corrected on a surface for the hole's periodic images. Each functional takes the same structure, which r²SCAN+rVV10 in our DFT code relaxed, mostly from a learned potential's proposal. Each element's binding energies are tied to one measured line, so the functionals' agreement on their size shows little, and it's their changes between members that test them. The runs have a frozen core, and on our test molecules r²SCAN's 2p shifts of Al, Si, P and S were on average 6 to 7% larger than all-electron PySCF's, by up to 0.6 eV, and some metals' were off by as large a share or more. A small shift whose initial- and final-state parts nearly cancel can be off by a larger one. A member with unlike atoms of an element gives the sort that its note names. Unless the quantity names an element, that atom can be of another element from one member to the next, as the one that binds comes first. Outside metals each face has its own zero, its vacuum level, so a change of binding energy between faces includes that of their potentials, and spectra wouldn't show it as it stands. Members can differ in their site and coverage, and their own records have the known errors."], "members": [{"member": "amorphous InGaZnO₄ with 6.9 OH per nm²", "note": "2p3/2 of Si in SiH3(NMe2), bonded to 3 H and N, and to O of the surface; counted from free SiH3(NMe2)'s Si bonded to 3 H and N; its own record has a doubt; its sort is unchecked against measurements", "r²SCAN": -0.89, "HSE06": -0.83, "PBEsol": -1.02}, {"member": "amorphous HfO₂ with 6.7 OH per nm²", "note": "2p3/2 of Si in SiH3(NMe2), bonded to 3 H and N; counted from free SiH3(NMe2)'s Si bonded to 3 H and N; its sort is unchecked against measurements", "r²SCAN": -0.78, "HSE06": -0.75, "PBEsol": -0.86}], "agreement": {"margin": 0.1, "all methods": {"on_each_member's_sign": {"agree": 2, "disagree": 0}, "on_each_pair's_order": {"agree": 0, "disagree": 0, "too_close_to_tell": 1}}, "HSE06 against r²SCAN": {"on_each_member's_sign": {"agree": 2, "disagree": 0}, "on_each_pair's_order": {"agree": 0, "disagree": 0, "too_close_to_tell": 1}, "mean_difference": 0.045, "mean_absolute_difference_as_percent_of_the_mean_size": 5.4, "mean_absolute_difference_in_changes_between_members_as_percent_of_their_mean_size": 27.3}, "PBEsol against r²SCAN": {"on_each_member's_sign": {"agree": 2, "disagree": 0}, "on_each_pair's_order": {"agree": 1, "disagree": 0}, "mean_difference": -0.105, "mean_absolute_difference_as_percent_of_the_mean_size": 12.6, "mean_absolute_difference_in_changes_between_members_as_percent_of_their_mean_size": 45.5}}}, {"quantity": "N 1s binding energy from the clean face's vacuum level, in eV", "methods_and_checks": ["Plane-wave PAW DFT in VASP 6.6.1, as the difference of total energies with and without a core hole, corrected on a surface for the hole's periodic images. Each functional takes the same structure, which r²SCAN+rVV10 in our DFT code relaxed, mostly from a learned potential's proposal. Each element's binding energies are tied to one measured line, so the functionals' agreement on their size shows little, and it's their changes between members that test them. The runs have a frozen core, and on our test molecules r²SCAN's 2p shifts of Al, Si, P and S were on average 6 to 7% larger than all-electron PySCF's, by up to 0.6 eV, and some metals' were off by as large a share or more. A small shift whose initial- and final-state parts nearly cancel can be off by a larger one. A member with unlike atoms of an element gives the sort that its note names. Unless the quantity names an element, that atom can be of another element from one member to the next, as the one that binds comes first. Outside metals each face has its own zero, its vacuum level, so a change of binding energy between faces includes that of their potentials, and spectra wouldn't show it as it stands. Members can differ in their site and coverage, and their own records have the known errors."], "members": [{"member": "amorphous InGaZnO₄ with 6.9 OH per nm²", "note": "1s of N in SiH3(NMe2), bonded to 2 C and Si, and to Ga of the surface; its own record has a doubt; its sort is unchecked against measurements", "r²SCAN": 403.62, "HSE06": 403.72, "PBEsol": 403.74}, {"member": "amorphous HfO₂ with 6.7 OH per nm²", "note": "1s of N in SiH3(NMe2), bonded to 2 C and Si, and to Hf of the surface; its sort is unchecked against measurements", "r²SCAN": 403.88, "HSE06": 403.96, "PBEsol": 403.96}], "agreement": {"margin": 0.1, "all methods": {"on_each_member's_sign": {"agree": 2, "disagree": 0}, "on_each_pair's_order": {"agree": 1, "disagree": 0}}, "HSE06 against r²SCAN": {"on_each_member's_sign": {"agree": 2, "disagree": 0}, "on_each_pair's_order": {"agree": 1, "disagree": 0}, "mean_difference": 0.09, "mean_absolute_difference_as_percent_of_the_mean_size": 0.0, "mean_absolute_difference_in_changes_between_members_as_percent_of_their_mean_size": 7.7}, "PBEsol against r²SCAN": {"on_each_member's_sign": {"agree": 2, "disagree": 0}, "on_each_pair's_order": {"agree": 1, "disagree": 0}, "mean_difference": 0.1, "mean_absolute_difference_as_percent_of_the_mean_size": 0.0, "mean_absolute_difference_in_changes_between_members_as_percent_of_their_mean_size": 15.4}}}, {"quantity": "shift from free SiH3(NMe2)'s N bonded to 2 C and Si, in eV", "methods_and_checks": ["Plane-wave PAW DFT in VASP 6.6.1, as the difference of total energies with and without a core hole, corrected on a surface for the hole's periodic images. Each functional takes the same structure, which r²SCAN+rVV10 in our DFT code relaxed, mostly from a learned potential's proposal. Each element's binding energies are tied to one measured line, so the functionals' agreement on their size shows little, and it's their changes between members that test them. The runs have a frozen core, and on our test molecules r²SCAN's 2p shifts of Al, Si, P and S were on average 6 to 7% larger than all-electron PySCF's, by up to 0.6 eV, and some metals' were off by as large a share or more. A small shift whose initial- and final-state parts nearly cancel can be off by a larger one. A member with unlike atoms of an element gives the sort that its note names. Unless the quantity names an element, that atom can be of another element from one member to the next, as the one that binds comes first. Outside metals each face has its own zero, its vacuum level, so a change of binding energy between faces includes that of their potentials, and spectra wouldn't show it as it stands. Members can differ in their site and coverage, and their own records have the known errors."], "members": [{"member": "amorphous InGaZnO₄ with 6.9 OH per nm²", "note": "1s of N in SiH3(NMe2), bonded to 2 C and Si, and to Ga of the surface; counted from free SiH3(NMe2)'s N bonded to 2 C and Si; its own record has a doubt; its sort is unchecked against measurements", "r²SCAN": -0.72, "HSE06": -0.65, "PBEsol": -0.77}, {"member": "amorphous HfO₂ with 6.7 OH per nm²", "note": "1s of N in SiH3(NMe2), bonded to 2 C and Si, and to Hf of the surface; counted from free SiH3(NMe2)'s N bonded to 2 C and Si; its sort is unchecked against measurements", "r²SCAN": -0.46, "HSE06": -0.41, "PBEsol": -0.55}], "agreement": {"margin": 0.1, "all methods": {"on_each_member's_sign": {"agree": 2, "disagree": 0}, "on_each_pair's_order": {"agree": 1, "disagree": 0}}, "HSE06 against r²SCAN": {"on_each_member's_sign": {"agree": 2, "disagree": 0}, "on_each_pair's_order": {"agree": 1, "disagree": 0}, "mean_difference": 0.06, "mean_absolute_difference_as_percent_of_the_mean_size": 10.2, "mean_absolute_difference_in_changes_between_members_as_percent_of_their_mean_size": 7.7}, "PBEsol against r²SCAN": {"on_each_member's_sign": {"agree": 2, "disagree": 0}, "on_each_pair's_order": {"agree": 1, "disagree": 0}, "mean_difference": -0.07, "mean_absolute_difference_as_percent_of_the_mean_size": 11.9, "mean_absolute_difference_in_changes_between_members_as_percent_of_their_mean_size": 15.4}}}, {"quantity": "C 1s binding energy from the clean face's vacuum level, in eV", "methods_and_checks": ["Plane-wave PAW DFT in VASP 6.6.1, as the difference of total energies with and without a core hole, corrected on a surface for the hole's periodic images. Each functional takes the same structure, which r²SCAN+rVV10 in our DFT code relaxed, mostly from a learned potential's proposal. Each element's binding energies are tied to one measured line, so the functionals' agreement on their size shows little, and it's their changes between members that test them. The runs have a frozen core, and on our test molecules r²SCAN's 2p shifts of Al, Si, P and S were on average 6 to 7% larger than all-electron PySCF's, by up to 0.6 eV, and some metals' were off by as large a share or more. A small shift whose initial- and final-state parts nearly cancel can be off by a larger one. A member with unlike atoms of an element gives the sort that its note names. Unless the quantity names an element, that atom can be of another element from one member to the next, as the one that binds comes first. Outside metals each face has its own zero, its vacuum level, so a change of binding energy between faces includes that of their potentials, and spectra wouldn't show it as it stands. Members can differ in their site and coverage, and their own records have the known errors."], "members": [{"member": "amorphous InGaZnO₄ with 6.9 OH per nm²", "note": "1s of C in SiH3(NMe2), bonded to 3 H and N; its own record has a doubt; its sort is unchecked against measurements", "r²SCAN": 290.51, "HSE06": 290.56, "PBEsol": 290.43}, {"member": "amorphous HfO₂ with 6.7 OH per nm²", "note": "1s of C in SiH3(NMe2), bonded to 3 H and N; its sort is unchecked against measurements", "r²SCAN": 290.48, "HSE06": 290.53, "PBEsol": 290.38}], "agreement": {"margin": 0.1, "all methods": {"on_each_member's_sign": {"agree": 2, "disagree": 0}, "on_each_pair's_order": {"agree": 0, "disagree": 0, "too_close_to_tell": 1}}, "HSE06 against r²SCAN": {"on_each_member's_sign": {"agree": 2, "disagree": 0}, "on_each_pair's_order": {"agree": 0, "disagree": 0, "too_close_to_tell": 1}, "mean_difference": 0.05, "mean_absolute_difference_as_percent_of_the_mean_size": 0.0, "mean_absolute_difference_in_changes_between_members_as_percent_of_their_mean_size": null}, "PBEsol against r²SCAN": {"on_each_member's_sign": {"agree": 2, "disagree": 0}, "on_each_pair's_order": {"agree": 0, "disagree": 0, "too_close_to_tell": 1}, "mean_difference": -0.09, "mean_absolute_difference_as_percent_of_the_mean_size": 0.0, "mean_absolute_difference_in_changes_between_members_as_percent_of_their_mean_size": null}}}, {"quantity": "shift from free SiH3(NMe2)'s C bonded to 3 H and N, in eV", "methods_and_checks": ["Plane-wave PAW DFT in VASP 6.6.1, as the difference of total energies with and without a core hole, corrected on a surface for the hole's periodic images. Each functional takes the same structure, which r²SCAN+rVV10 in our DFT code relaxed, mostly from a learned potential's proposal. Each element's binding energies are tied to one measured line, so the functionals' agreement on their size shows little, and it's their changes between members that test them. The runs have a frozen core, and on our test molecules r²SCAN's 2p shifts of Al, Si, P and S were on average 6 to 7% larger than all-electron PySCF's, by up to 0.6 eV, and some metals' were off by as large a share or more. A small shift whose initial- and final-state parts nearly cancel can be off by a larger one. A member with unlike atoms of an element gives the sort that its note names. Unless the quantity names an element, that atom can be of another element from one member to the next, as the one that binds comes first. Outside metals each face has its own zero, its vacuum level, so a change of binding energy between faces includes that of their potentials, and spectra wouldn't show it as it stands. Members can differ in their site and coverage, and their own records have the known errors."], "members": [{"member": "amorphous InGaZnO₄ with 6.9 OH per nm²", "note": "1s of C in SiH3(NMe2), bonded to 3 H and N; counted from free SiH3(NMe2)'s C bonded to 3 H and N; its own record has a doubt; its sort is unchecked against measurements", "r²SCAN": -1.04, "HSE06": -0.99, "PBEsol": -1.11}, {"member": "amorphous HfO₂ with 6.7 OH per nm²", "note": "1s of C in SiH3(NMe2), bonded to 3 H and N; counted from free SiH3(NMe2)'s C bonded to 3 H and N; its sort is unchecked against measurements", "r²SCAN": -1.07, "HSE06": -1.03, "PBEsol": -1.15}], "agreement": {"margin": 0.1, "all methods": {"on_each_member's_sign": {"agree": 2, "disagree": 0}, "on_each_pair's_order": {"agree": 0, "disagree": 0, "too_close_to_tell": 1}}, "HSE06 against r²SCAN": {"on_each_member's_sign": {"agree": 2, "disagree": 0}, "on_each_pair's_order": {"agree": 0, "disagree": 0, "too_close_to_tell": 1}, "mean_difference": 0.045, "mean_absolute_difference_as_percent_of_the_mean_size": 4.3, "mean_absolute_difference_in_changes_between_members_as_percent_of_their_mean_size": null}, "PBEsol against r²SCAN": {"on_each_member's_sign": {"agree": 2, "disagree": 0}, "on_each_pair's_order": {"agree": 0, "disagree": 0, "too_close_to_tell": 1}, "mean_difference": -0.075, "mean_absolute_difference_as_percent_of_the_mean_size": 7.1, "mean_absolute_difference_in_changes_between_members_as_percent_of_their_mean_size": null}}}, {"quantity": "shift from the substrate's own line, of a surface atom that the species has changed, in eV", "methods_and_checks": ["Plane-wave PAW DFT in VASP 6.6.1, as the difference of total energies with and without a core hole, corrected on a surface for the hole's periodic images. Each functional takes the same structure, which r²SCAN+rVV10 in our DFT code relaxed, mostly from a learned potential's proposal. Each element's binding energies are tied to one measured line, so the functionals' agreement on their size shows little, and it's their changes between members that test them. The runs have a frozen core, and on our test molecules r²SCAN's 2p shifts of Al, Si, P and S were on average 6 to 7% larger than all-electron PySCF's, by up to 0.6 eV, and some metals' were off by as large a share or more. A small shift whose initial- and final-state parts nearly cancel can be off by a larger one. A member with unlike atoms of an element gives the sort that its note names. Unless the quantity names an element, that atom can be of another element from one member to the next, as the one that binds comes first. Outside metals each face has its own zero, its vacuum level, so a change of binding energy between faces includes that of their potentials, and spectra wouldn't show it as it stands. Members can differ in their site and coverage, and their own records have the known errors."], "members": [{"member": "amorphous InGaZnO₄ with 6.9 OH per nm²", "note": "1s of surface O bonded to H and Ga, and to Si of the species; its own record has a doubt; its sort is unchecked against measurements", "r²SCAN": 2.71, "HSE06": 2.7, "PBEsol": 2.5}, {"member": "amorphous HfO₂ with 6.7 OH per nm²", "note": "4f7/2 of surface Hf bonded to 6 O, and to N of the species; its sort is unchecked against measurements", "r²SCAN": 0.24, "HSE06": 0.26, "PBEsol": 0.21}], "agreement": {"margin": 0.1, "all methods": {"on_each_member's_sign": {"agree": 2, "disagree": 0}, "on_each_pair's_order": {"agree": 1, "disagree": 0}}, "HSE06 against r²SCAN": {"on_each_member's_sign": {"agree": 2, "disagree": 0}, "on_each_pair's_order": {"agree": 1, "disagree": 0}, "mean_difference": 0.005, "mean_absolute_difference_as_percent_of_the_mean_size": 1.0, "mean_absolute_difference_in_changes_between_members_as_percent_of_their_mean_size": 1.2}, "PBEsol against r²SCAN": {"on_each_member's_sign": {"agree": 2, "disagree": 0}, "on_each_pair's_order": {"agree": 1, "disagree": 0}, "mean_difference": -0.12, "mean_absolute_difference_as_percent_of_the_mean_size": 8.1, "mean_absolute_difference_in_changes_between_members_as_percent_of_their_mean_size": 7.3}}}]}